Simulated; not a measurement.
{"material": "amorphous B₀.₇Sr₀.₃O₁.₃₅ on GaN", "family": "amorphous insulators on GaN and silicon carbide", "design": {"channel": "GaN", "host": "B", "guest": "Sr", "share": 0.3, "nitrogen": 0}, "what": "one periodic stack of amorphous B₀.₇Sr₀.₃O₁.₃₅ and GaN(0001), with two interfaces", "formula": "Ga120Sr16B38H18N120O82", "method": "Quenched from the melt with the learned potential PET-MAD, and partly relaxed in r²SCAN with the channel's inner planes held. The barriers use this stack's line-up, HSE06 edges for the channel, and dielectric-dependent PBE0 edges for the vibrating glass. The channel is two mirrored halves, whose backs are capped with hydrogen and face each other across a gap.", "check_against_measurements": {"summary": "Barriers for holes were compared with 18 photoemission values from three groups, mostly of simple oxides on GaN. A change of insulator within one group's values was 0.63 eV off, against 1.03 eV for predicting no change, but among the metal oxides alone it was hardly better than predicting no change. Barriers for electrons failed the same check (1.6 eV off, no better than no change), and oxynitrides, the interface's own dipole and the other properties are unchecked.", "properties": {"barrier for holes": {"bar": "missed, with an error in a change of 0.63 eV, where 0.5 was allowed and predicting no change gives 1.03", "least_change_taken_as_resolved": "0.65 eV"}}, "failed": {"barrier for electrons": "an error in a change of 1.63 eV, against a bar of 0.50 and 1.60 for predicting no change"}}, "known_limit": "Against 12 measured cases on GaN and SiC, ten of this method's conduction edges were within about 0.8 eV, as often high as low. MgO's was about 3 eV too low, and that of an oxide of Al and Ti 1.5 eV too high. So a change in the barrier for electrons between insulators was no better than predicting none.", "caveats": ["By our own rule, a cell is partly crystallised if its cations' strongest Bragg peak is over half a perfect crystal's. Glassy ones have 0.15 to 0.4 of it, and some lie between.", "The hybrid's gaps of these glasses can miss those of real films by about 2 eV either way. Silica's is 9.9 eV against a measured 8.9 (Afanas'ev and Stesmans, 2000), and MgO's barriers on GaN are 2.3 eV for holes and 0.1 for electrons, against a measured 1.2 and 2.8 (Supardan and colleagues, 2019)."], "quench_ps": 13.8, "partly_crystallised": false, "strongest_bragg_peak_of_the_cations": 0.185, "barriers_ev": {"electrons": 3.347, "holes": 1.428}, "r2scan_gap_at_one_k_point_ev": 1.435, "largest_force_left_ev_angstrom": 0.054, "structure_from_learned_potential": {"lattice_angstrom": [[9.567, 5.524, 0.0], [-9.567, 5.524, 0.0], [0.0, 0.0, 51.441]], "sites_fractional": [["Ga", 0.0005, 0.5008, 0.5445], ["Ga", 0.1678, 0.8332, 0.5455], ["Ga", 0.9971, 0.9991, 0.5442], ["Ga", 0.1653, 0.3343, 0.5438], ["Ga", 0.3258, 0.6633, 0.5461], ["Ga", 0.3323, 0.1668, 0.5473], ["Ga", 0.5026, 0.5093, 0.5454], ["Ga", 0.6666, 0.8344, 0.5419], ["Ga", 0.5042, 0.004, 0.5454], ["Ga", 0.6651, 0.3297, 0.546], ["Ga", 0.8354, 0.6674, 0.5452], ["Ga", 0.84, 0.1735, 0.5445], ["N", 0.1655, 0.6679, 0.5315], ["N", 0.3348, 0.0016, 0.5338], ["N", 0.1658, 0.1649, 0.5334], ["N", 0.3329, 0.5015, 0.5329], ["N", 0.4962, 0.8316, 0.5343], ["N", 0.4993, 0.337, 0.5349], ["N", 0.6701, 0.6684, 0.5316], ["N", 0.8324, 0.0031, 0.532], ["N", 0.6705, 0.1681, 0.5324], ["N", 0.8302, 0.4985, 0.5341], ["N", 0.0021, 0.834, 0.5328], ["N", 0.0026, 0.3388, 0.5312], ["Ga", 0.1666, 0.6669, 0.4945], ["Ga", 0.3331, 0.0002, 0.4955], ["Ga", 0.167, 0.1663, 0.4951], ["Ga", 0.3333, 0.5006, 0.495], ["Ga", 0.4984, 0.8329, 0.4951], ["Ga", 0.4996, 0.3336, 0.4958], ["Ga", 0.6671, 0.666, 0.4942], ["Ga", 0.8338, 0.0012, 0.4943], ["Ga", 0.6675, 0.167, 0.4948], ["Ga", 0.8328, 0.4996, 0.4953], ["Ga", 0.0006, 0.8331, 0.4949], ["Ga", 0.0004, 0.3344, 0.4941], ["N", 0.0, 0.5, 0.4825], ["N", 0.1667, 0.8333, 0.4825], ["N", 0.0, 0.0, 0.4825], ["N", 0.1667, 0.3333, 0.4825], ["N", 0.3333, 0.6667, 0.4825], ["N", 0.3333, 0.1667, 0.4825], ["N", 0.5, 0.5, 0.4825], ["N", 0.6667, 0.8333, 0.4825], ["N", 0.5, 0.0, 0.4825], ["N", 0.6667, 0.3333, 0.4825], ["N", 0.8333, 0.6667, 0.4825], ["N", 0.8333, 0.1667, 0.4825], ["Ga", 0.0, 0.5, 0.4445], ["Ga", 0.1667, 0.8333, 0.4445], ["Ga", 0.0, 0.0, 0.4445], ["Ga", 0.1667, 0.3333, 0.4445], ["Ga", 0.3333, 0.6667, 0.4445], ["Ga", 0.3333, 0.1667, 0.4445], ["Ga", 0.5, 0.5, 0.4445], ["Ga", 0.6667, 0.8333, 0.4445], ["Ga", 0.5, 0.0, 0.4445], ["Ga", 0.6667, 0.3333, 0.4445], ["Ga", 0.8333, 0.6667, 0.4445], ["Ga", 0.8333, 0.1667, 0.4445], ["N", 0.1667, 0.6667, 0.432], ["N", 0.3333, 1.0, 0.432], ["N", 0.1667, 0.1667, 0.432], ["N", 0.3333, 0.5, 0.432], ["N", 0.5, 0.8333, 0.432], ["N", 0.5, 0.3333, 0.432], ["N", 0.6667, 0.6667, 0.432], ["N", 0.8333, 1.0, 0.432], ["N", 0.6667, 0.1667, 0.432], ["N", 0.8333, 0.5, 0.432], ["N", 0.0, 0.8333, 0.432], ["N", 1.0, 0.3333, 0.432], ["Ga", 0.1667, 0.6667, 0.394], ["Ga", 0.3333, 1.0, 0.394], ["Ga", 0.1667, 0.1667, 0.394], ["Ga", 0.3333, 0.5, 0.394], ["Ga", 0.5, 0.8333, 0.394], ["Ga", 0.5, 0.3333, 0.394], ["Ga", 0.6667, 0.6667, 0.394], ["Ga", 0.8333, 1.0, 0.394], ["Ga", 0.6667, 0.1667, 0.394], ["Ga", 0.8333, 0.5, 0.394], ["Ga", 0.0, 0.8333, 0.394], ["Ga", 1.0, 0.3333, 0.394], ["N", 0.0, 0.5, 0.3815], ["N", 0.1667, 0.8333, 0.3815], ["N", 0.0, 0.0, 0.3815], ["N", 0.1667, 0.3333, 0.3815], ["N", 0.3333, 0.6667, 0.3815], ["N", 0.3333, 0.1667, 0.3815], ["N", 0.5, 0.5, 0.3815], ["N", 0.6667, 0.8333, 0.3815], ["N", 0.5, 0.0, 0.3815], ["N", 0.6667, 0.3333, 0.3815], ["N", 0.8333, 0.6667, 0.3815], ["N", 0.8333, 0.1667, 0.3815], ["Ga", 0.0, 0.5, 0.3435], ["Ga", 0.1667, 0.8333, 0.3435], ["Ga", 0.0, 0.0, 0.3435], ["Ga", 0.1667, 0.3333, 0.3435], ["Ga", 0.3333, 0.6667, 0.3435], ["Ga", 0.3333, 0.1667, 0.3435], ["Ga", 0.5, 0.5, 0.3435], ["Ga", 0.6667, 0.8333, 0.3435], ["Ga", 0.5, 0.0, 0.3435], ["Ga", 0.6667, 0.3333, 0.3435], ["Ga", 0.8333, 0.6667, 0.3435], ["Ga", 0.8333, 0.1667, 0.3435], ["N", 0.1667, 0.6667, 0.331], ["N", 0.3333, 1.0, 0.331], ["N", 0.1667, 0.1667, 0.331], ["N", 0.3333, 0.5, 0.331], ["N", 0.5, 0.8333, 0.331], ["N", 0.5, 0.3333, 0.331], ["N", 0.6667, 0.6667, 0.331], ["N", 0.8333, 1.0, 0.331], ["N", 0.6667, 0.1667, 0.331], ["N", 0.8333, 0.5, 0.331], ["N", 0.0, 0.8333, 0.331], ["N", 1.0, 0.3333, 0.331], ["H", 0.3333, 1.0, 0.3112], ["H", 0.1667, 0.1667, 0.3112], ["H", 0.3333, 0.5, 0.3112], ["H", 0.5, 0.8333, 0.3112], ["H", 0.6667, 0.6667, 0.3112], ["H", 0.6667, 0.1667, 0.3112], ["H", 0.8333, 0.5, 0.3112], ["H", 0.0, 0.8333, 0.3112], ["H", 1.0, 0.3333, 0.3112], ["Ga", 0.995, 0.4976, 0.9996], ["Ga", 0.168, 0.83, 0.0004], ["Ga", 0.0025, 0.0022, 0.0001], ["Ga", 0.1745, 0.3383, 0.9989], ["Ga", 0.3339, 0.6653, 0.9993], ["Ga", 0.3268, 0.1632, 0.9991], ["Ga", 0.504, 0.5038, 0.0016], ["Ga", 0.6687, 0.8381, 0.0014], ["Ga", 0.4955, 0.9984, 0.9999], ["Ga", 0.671, 0.3339, 0.0004], ["Ga", 0.8227, 0.663, 0.9992], ["Ga", 0.8319, 0.1619, 0.0001], ["N", 0.1646, 0.6608, 0.0119], ["N", 0.3306, 0.0005, 0.0129], ["N", 0.1675, 0.1703, 0.0126], ["N", 0.3365, 0.5023, 0.0137], ["N", 0.497, 0.8336, 0.0122], ["N", 0.4993, 0.3308, 0.0105], ["N", 0.6647, 0.6706, 0.0139], ["N", 0.8387, 0.0013, 0.0137], ["N", 0.6641, 0.1637, 0.0123], ["N", 0.8321, 0.5018, 0.0129], ["N", 0.9975, 0.8289, 0.0107], ["N", 0.0015, 0.3323, 0.0108], ["Ga", 0.1666, 0.6655, 0.0501], ["Ga", 0.3332, 0.0003, 0.0505], ["Ga", 0.1669, 0.1676, 0.0503], ["Ga", 0.3335, 0.5004, 0.0508], ["Ga", 0.4992, 0.833, 0.0502], ["Ga", 0.4996, 0.3325, 0.0499], ["Ga", 0.6668, 0.6675, 0.0511], ["Ga", 0.8346, 0.0004, 0.0509], ["Ga", 0.6662, 0.1658, 0.0503], ["Ga", 0.8336, 0.5008, 0.0505], ["Ga", 0.9993, 0.8324, 0.0497], ["Ga", 0.0008, 0.3331, 0.0497], ["N", 0.0, 0.5, 0.0629], ["N", 0.1667, 0.8333, 0.0629], ["N", 0.0, 0.0, 0.0629], ["N", 0.1667, 0.3333, 0.0629], ["N", 0.3333, 0.6667, 0.0629], ["N", 0.3333, 0.1667, 0.0629], ["N", 0.5, 0.5, 0.0629], ["N", 0.6667, 0.8333, 0.0629], ["N", 0.5, 0.0, 0.0629], ["N", 0.6667, 0.3333, 0.0629], ["N", 0.8333, 0.6667, 0.0629], ["N", 0.8333, 0.1667, 0.0629], ["Ga", 0.0, 0.5, 0.101], ["Ga", 0.1667, 0.8333, 0.101], ["Ga", 0.0, 0.0, 0.101], ["Ga", 0.1667, 0.3333, 0.101], ["Ga", 0.3333, 0.6667, 0.101], ["Ga", 0.3333, 0.1667, 0.101], ["Ga", 0.5, 0.5, 0.101], ["Ga", 0.6667, 0.8333, 0.101], ["Ga", 0.5, 0.0, 0.101], ["Ga", 0.6667, 0.3333, 0.101], ["Ga", 0.8333, 0.6667, 0.101], ["Ga", 0.8333, 0.1667, 0.101], ["N", 0.1667, 0.6667, 0.1134], ["N", 0.3333, 1.0, 0.1134], ["N", 0.1667, 0.1667, 0.1134], ["N", 0.3333, 0.5, 0.1134], ["N", 0.5, 0.8333, 0.1134], ["N", 0.5, 0.3333, 0.1134], ["N", 0.6667, 0.6667, 0.1134], ["N", 0.8333, 1.0, 0.1134], ["N", 0.6667, 0.1667, 0.1134], ["N", 0.8333, 0.5, 0.1134], ["N", 0.0, 0.8333, 0.1134], ["N", 1.0, 0.3333, 0.1134], ["Ga", 0.1667, 0.6667, 0.1515], ["Ga", 0.3333, 1.0, 0.1515], ["Ga", 0.1667, 0.1667, 0.1515], ["Ga", 0.3333, 0.5, 0.1515], ["Ga", 0.5, 0.8333, 0.1515], ["Ga", 0.5, 0.3333, 0.1515], ["Ga", 0.6667, 0.6667, 0.1515], ["Ga", 0.8333, 1.0, 0.1515], ["Ga", 0.6667, 0.1667, 0.1515], ["Ga", 0.8333, 0.5, 0.1515], ["Ga", 0.0, 0.8333, 0.1515], ["Ga", 1.0, 0.3333, 0.1515], ["N", 0.0, 0.5, 0.1639], ["N", 0.1667, 0.8333, 0.1639], ["N", 0.0, 0.0, 0.1639], ["N", 0.1667, 0.3333, 0.1639], ["N", 0.3333, 0.6667, 0.1639], ["N", 0.3333, 0.1667, 0.1639], ["N", 0.5, 0.5, 0.1639], ["N", 0.6667, 0.8333, 0.1639], ["N", 0.5, 0.0, 0.1639], ["N", 0.6667, 0.3333, 0.1639], ["N", 0.8333, 0.6667, 0.1639], ["N", 0.8333, 0.1667, 0.1639], ["Ga", 0.0, 0.5, 0.202], ["Ga", 0.1667, 0.8333, 0.202], ["Ga", 0.0, 0.0, 0.202], ["Ga", 0.1667, 0.3333, 0.202], ["Ga", 0.3333, 0.6667, 0.202], ["Ga", 0.3333, 0.1667, 0.202], ["Ga", 0.5, 0.5, 0.202], ["Ga", 0.6667, 0.8333, 0.202], ["Ga", 0.5, 0.0, 0.202], ["Ga", 0.6667, 0.3333, 0.202], ["Ga", 0.8333, 0.6667, 0.202], ["Ga", 0.8333, 0.1667, 0.202], ["N", 0.1667, 0.6667, 0.2144], ["N", 0.3333, 1.0, 0.2144], ["N", 0.1667, 0.1667, 0.2144], ["N", 0.3333, 0.5, 0.2144], ["N", 0.5, 0.8333, 0.2144], ["N", 0.5, 0.3333, 0.2144], ["N", 0.6667, 0.6667, 0.2144], ["N", 0.8333, 1.0, 0.2144], ["N", 0.6667, 0.1667, 0.2144], ["N", 0.8333, 0.5, 0.2144], ["N", 0.0, 0.8333, 0.2144], ["N", 1.0, 0.3333, 0.2144], ["H", 0.3333, 1.0, 0.2342], ["H", 0.1667, 0.1667, 0.2342], ["H", 0.3333, 0.5, 0.2342], ["H", 0.5, 0.8333, 0.2342], ["H", 0.6667, 0.6667, 0.2342], ["H", 0.6667, 0.1667, 0.2342], ["H", 0.8333, 0.5, 0.2342], ["H", 0.0, 0.8333, 0.2342], ["H", 1.0, 0.3333, 0.2342], ["O", 0.2542, 0.111, 0.6273], ["O", 0.68, 0.4612, 0.7601], ["O", 0.1811, 0.3571, 0.8221], ["O", 0.4927, 0.4382, 0.6362], ["Sr", 0.1528, 0.1723, 0.666], ["O", 0.0216, 0.5365, 0.5804], ["B", 0.6767, 0.2889, 0.7054], ["O", 0.9254, 0.3647, 0.8881], ["O", 0.2061, 0.8216, 0.9656], ["O", 0.7296, 0.1738, 0.9101], ["O", 0.8694, 0.0004, 0.7395], ["Sr", 0.8377, 0.777, 0.7676], ["O", 0.3046, 0.7726, 0.655], ["O", 0.7252, 0.2743, 0.6803], ["O", 0.5749, 0.9589, 0.8408], ["O", 0.7004, 0.4099, 0.7145], ["O", 0.3154, 0.1495, 0.5825], ["O", 0.3411, 0.628, 0.9635], ["Sr", 0.9044, 0.593, 0.6873], ["B", 0.8333, 0.3159, 0.9071], ["O", 0.5139, 0.2525, 0.8868], ["B", 0.1856, 0.6826, 0.6466], ["O", 0.8628, 0.9615, 0.8357], ["O", 0.1478, 0.3247, 0.5792], ["O", 0.9091, 0.3583, 0.8143], ["O", 0.0365, 0.0185, 0.9647], ["O", 0.654, 0.6464, 0.9261], ["O", 0.6024, 0.2733, 0.8411], ["O", 0.4601, 0.9874, 0.9639], ["Sr", 0.8685, 0.8538, 0.9113], ["B", 0.9054, 0.1312, 0.629], ["O", 0.1014, 0.3158, 0.7009], ["B", 0.0143, 0.3679, 0.7108], ["O", 0.0805, 0.8729, 0.7517], ["B", 0.5543, 0.1635, 0.5908], ["B", 0.0957, 0.8106, 0.7329], ["O", 0.9917, 0.1513, 0.8062], ["B", 0.9293, 0.0048, 0.7183], ["O", 0.5795, 0.704, 0.7647], ["O", 0.0869, 0.1488, 0.8475], ["B", 0.1789, 0.9013, 0.9199], ["B", 0.5209, 0.9967, 0.7858], ["O", 0.1432, 0.0004, 0.9275], ["O", 0.6868, 0.8145, 0.5796], ["B", 0.9798, 0.0092, 0.8525], ["O", 0.082, 0.9019, 0.8112], ["B", 0.5532, 0.2649, 0.8636], ["O", 0.2125, 0.6398, 0.8746], ["B", 0.1519, 0.9147, 0.6758], ["O", 0.2724, 0.6553, 0.5812], ["B", 0.6463, 0.6135, 0.9505], ["O", 0.8067, 0.1286, 0.9652], ["B", 0.82, 0.8232, 0.5807], ["O", 0.4781, 0.7749, 0.7279], ["Sr", 0.5433, 0.9399, 0.6284], ["O", 0.5, 0.5676, 0.5793], ["B", 0.7333, 0.5075, 0.7369], ["Sr", 0.8546, 0.3773, 0.6187], ["O", 0.3302, 0.5766, 0.8419], ["O", 0.2929, 0.1275, 0.963], ["O", 0.7814, 0.9543, 0.7928], ["Sr", 0.532, 0.3365, 0.7963], ["O", 0.0899, 0.7882, 0.9067], ["B", 0.4574, 0.9515, 0.8431], ["O", 0.0513, 0.474, 0.6904], ["B", 0.6172, 0.4711, 0.6399], ["O", 0.0702, 0.5984, 0.6364], ["B", 0.2257, 0.5959, 0.8521], ["B", 0.8769, 0.0161, 0.8111], ["O", 0.7442, 0.5045, 0.6435], ["O", 0.5002, 0.5341, 0.9643], ["O", 0.8918, 0.2114, 0.5787], ["B", 0.7497, 0.9983, 0.955], ["Sr", 0.1045, 0.581, 0.9181], ["O", 0.7541, 0.9865, 0.928], ["B", 0.5641, 0.6921, 0.5923], ["O", 0.6921, 0.8726, 0.9669], ["O", 0.9907, 0.9281, 0.8697], ["O", 0.5766, 0.014, 0.6727], ["O", 0.5221, 0.7181, 0.6142], ["B", 0.347, 0.1409, 0.6084], ["O", 0.9365, 0.9516, 0.5789], ["B", 0.0926, 0.2188, 0.8254], ["Sr", 0.7869, 0.1855, 0.8531], ["B", 0.8288, 0.4067, 0.9529], ["O", 0.826, 0.7038, 0.5811], ["O", 0.4301, 0.4767, 0.8152], ["O", 0.7544, 0.626, 0.9658], ["Sr", 0.3808, 0.8834, 0.7022], ["O", 0.2074, 0.4317, 0.6601], ["Sr", 0.5662, 0.7511, 0.8129], ["B", 0.7674, 0.0677, 0.9067], ["O", 0.7337, 0.6503, 0.8107], ["B", 0.8006, 0.6308, 0.8285], ["O", 0.1536, 0.7888, 0.5812], ["O", 0.9583, 0.4811, 0.9639], ["B", 0.5274, 0.7405, 0.7466], ["O", 0.0213, 0.2678, 0.6176], ["O", 0.8668, 0.6063, 0.8454], ["O", 0.1181, 0.5749, 0.8321], ["B", 0.1913, 0.0103, 0.8034], ["O", 0.3417, 0.944, 0.8456], ["O", 0.8082, 0.0409, 0.8846], ["B", 0.0129, 0.4642, 0.8231], ["O", 0.7008, 0.3362, 0.9646], ["O", 0.3161, 0.9304, 0.9269], ["O", 0.4803, 0.1538, 0.6133], ["B", 0.3183, 0.4646, 0.8263], ["B", 0.1595, 0.0535, 0.953], ["O", 0.9294, 0.3326, 0.7302], ["O", 0.593, 0.1472, 0.7117], ["O", 0.9489, 0.0428, 0.636], ["B", 0.6332, 0.1303, 0.6854], ["B", 0.1341, 0.4176, 0.6808], ["O", 0.7825, 0.1275, 0.6297], ["Sr", 0.1004, 0.7958, 0.8571], ["O", 0.5306, 0.0382, 0.5807], ["O", 0.6019, 0.1266, 0.782], ["O", 0.2974, 0.1224, 0.7965], ["Sr", 0.3085, 0.4781, 0.6167], ["O", 0.8209, 0.6394, 0.7286], ["O", 0.1248, 0.7569, 0.7136], ["O", 0.2593, 0.0174, 0.6851], ["O", 0.6513, 0.2934, 0.5817], ["O", 0.2507, 0.3808, 0.9651], ["B", 0.0187, 0.2642, 0.5907], ["B", 0.3286, 0.9109, 0.9537], ["Sr", 0.0463, 0.8979, 0.6168], ["Sr", 0.8406, 0.1764, 0.7668], ["O", 0.4487, 0.8671, 0.7886], ["O", 0.8308, 0.4077, 0.9257], ["B", 0.1495, 0.6607, 0.5825], ["B", 0.3589, 0.5143, 0.9626], ["O", 0.0497, 0.8234, 0.6627], ["Sr", 0.518, 0.1894, 0.9315], ["O", 0.9862, 0.0043, 0.6973]]}, "structure_after_r2scan": {"lattice_angstrom": [[9.567, 5.524, 0.0], [-9.567, 5.524, 0.0], [0.0, 0.0, 51.441]], "sites_fractional": [["Ga", 0.0002, 0.4996, 0.5447], ["Ga", 0.1677, 0.8318, 0.5458], ["Ga", 0.9974, 0.9982, 0.5447], ["Ga", 0.1654, 0.3334, 0.544], ["Ga", 0.3257, 0.6621, 0.5463], ["Ga", 0.3328, 0.1657, 0.5477], ["Ga", 0.5025, 0.5076, 0.5456], ["Ga", 0.6662, 0.8333, 0.5425], ["Ga", 0.5042, 0.0022, 0.5455], ["Ga", 0.6647, 0.3279, 0.5463], ["Ga", 0.8351, 0.6664, 0.5455], ["Ga", 0.8398, 0.1723, 0.5449], ["N", 0.1654, 0.6669, 0.5316], ["N", 0.3349, 0.0003, 0.5339], ["N", 0.166, 0.1638, 0.5336], ["N", 0.333, 0.5006, 0.533], ["N", 0.4963, 0.8301, 0.5342], ["N", 0.4995, 0.3358, 0.5348], ["N", 0.6701, 0.6679, 0.5318], ["N", 0.8323, 0.0018, 0.5323], ["N", 0.6707, 0.167, 0.5324], ["N", 0.8299, 0.4976, 0.5343], ["N", 0.0022, 0.8331, 0.533], ["N", 0.0023, 0.3376, 0.5313], ["Ga", 0.1666, 0.6669, 0.4946], ["Ga", 0.3331, 1.0, 0.4956], ["Ga", 0.167, 0.1661, 0.4953], ["Ga", 0.3332, 0.5005, 0.4951], ["Ga", 0.4984, 0.8327, 0.4952], ["Ga", 0.4997, 0.3336, 0.4959], ["Ga", 0.6671, 0.666, 0.4944], ["Ga", 0.8337, 0.0011, 0.4945], ["Ga", 0.6676, 0.1669, 0.4949], ["Ga", 0.8327, 0.4995, 0.4954], ["Ga", 0.0007, 0.8331, 0.4951], ["Ga", 0.0004, 0.3343, 0.4943], ["N", 0.0, 0.5, 0.4825], ["N", 0.1667, 0.8333, 0.4825], ["N", 0.0, 0.0, 0.4825], ["N", 0.1667, 0.3333, 0.4825], ["N", 0.3333, 0.6667, 0.4825], ["N", 0.3333, 0.1667, 0.4825], ["N", 0.5, 0.5, 0.4825], ["N", 0.6667, 0.8333, 0.4825], ["N", 0.5, 0.0, 0.4825], ["N", 0.6667, 0.3333, 0.4825], ["N", 0.8333, 0.6667, 0.4825], ["N", 0.8333, 0.1667, 0.4825], ["Ga", 0.0, 0.5, 0.4445], ["Ga", 0.1667, 0.8333, 0.4445], ["Ga", 0.0, 0.0, 0.4445], ["Ga", 0.1667, 0.3333, 0.4445], ["Ga", 0.3333, 0.6667, 0.4445], ["Ga", 0.3333, 0.1667, 0.4445], ["Ga", 0.5, 0.5, 0.4445], ["Ga", 0.6667, 0.8333, 0.4445], ["Ga", 0.5, 0.0, 0.4445], ["Ga", 0.6667, 0.3333, 0.4445], ["Ga", 0.8333, 0.6667, 0.4445], ["Ga", 0.8333, 0.1667, 0.4445], ["N", 0.1667, 0.6667, 0.432], ["N", 0.3333, 1.0, 0.432], ["N", 0.1667, 0.1667, 0.432], ["N", 0.3333, 0.5, 0.432], ["N", 0.5, 0.8333, 0.432], ["N", 0.5, 0.3333, 0.432], ["N", 0.6667, 0.6667, 0.432], ["N", 0.8333, 1.0, 0.432], ["N", 0.6667, 0.1667, 0.432], ["N", 0.8333, 0.5, 0.432], ["N", 0.0, 0.8333, 0.432], ["N", 1.0, 0.3333, 0.432], ["Ga", 0.1667, 0.6667, 0.394], ["Ga", 0.3333, 1.0, 0.394], ["Ga", 0.1667, 0.1667, 0.394], ["Ga", 0.3333, 0.5, 0.394], ["Ga", 0.5, 0.8333, 0.394], ["Ga", 0.5, 0.3333, 0.394], ["Ga", 0.6667, 0.6667, 0.394], ["Ga", 0.8333, 1.0, 0.394], ["Ga", 0.6667, 0.1667, 0.394], ["Ga", 0.8333, 0.5, 0.394], ["Ga", 0.0, 0.8333, 0.394], ["Ga", 1.0, 0.3333, 0.394], ["N", 0.0, 0.5, 0.3815], ["N", 0.1667, 0.8333, 0.3815], ["N", 0.0, 0.0, 0.3815], ["N", 0.1667, 0.3333, 0.3815], ["N", 0.3333, 0.6667, 0.3815], ["N", 0.3333, 0.1667, 0.3815], ["N", 0.5, 0.5, 0.3815], ["N", 0.6667, 0.8333, 0.3815], ["N", 0.5, 0.0, 0.3815], ["N", 0.6667, 0.3333, 0.3815], ["N", 0.8333, 0.6667, 0.3815], ["N", 0.8333, 0.1667, 0.3815], ["Ga", 0.0, 0.5, 0.3435], ["Ga", 0.1667, 0.8333, 0.3435], ["Ga", 0.0, 0.0, 0.3435], ["Ga", 0.1667, 0.3333, 0.3435], ["Ga", 0.3333, 0.6667, 0.3435], ["Ga", 0.3333, 0.1667, 0.3435], ["Ga", 0.5, 0.5, 0.3435], ["Ga", 0.6667, 0.8333, 0.3435], ["Ga", 0.5, 0.0, 0.3435], ["Ga", 0.6667, 0.3333, 0.3435], ["Ga", 0.8333, 0.6667, 0.3435], ["Ga", 0.8333, 0.1667, 0.3435], ["N", 0.1667, 0.6667, 0.331], ["N", 0.3333, 1.0, 0.331], ["N", 0.1667, 0.1667, 0.331], ["N", 0.3333, 0.5, 0.331], ["N", 0.5, 0.8333, 0.331], ["N", 0.5, 0.3333, 0.331], ["N", 0.6667, 0.6667, 0.331], ["N", 0.8333, 1.0, 0.331], ["N", 0.6667, 0.1667, 0.331], ["N", 0.8333, 0.5, 0.331], ["N", 0.0, 0.8333, 0.331], ["N", 1.0, 0.3333, 0.331], ["H", 0.3333, 1.0, 0.3112], ["H", 0.1667, 0.1667, 0.3112], ["H", 0.3333, 0.5, 0.3112], ["H", 0.5, 0.8333, 0.3112], ["H", 0.6667, 0.6667, 0.3112], ["H", 0.6667, 0.1667, 0.3112], ["H", 0.8333, 0.5, 0.3112], ["H", 0.0, 0.8333, 0.3112], ["H", 1.0, 0.3333, 0.3112], ["Ga", 0.9954, 0.498, 0.9994], ["Ga", 0.1695, 0.8307, 0.0004], ["Ga", 0.003, 0.0026, 0.0001], ["Ga", 0.1755, 0.3387, 0.9991], ["Ga", 0.3345, 0.6658, 0.9994], ["Ga", 0.3271, 0.1634, 0.9993], ["Ga", 0.5046, 0.504, 0.0019], ["Ga", 0.6687, 0.8384, 0.0012], ["Ga", 0.4965, 0.9998, 0.0001], ["Ga", 0.6717, 0.3345, 0.0004], ["Ga", 0.8241, 0.6644, 0.9992], ["Ga", 0.8318, 0.1615, 0.9997], ["N", 0.1652, 0.661, 0.0119], ["N", 0.3314, 0.0013, 0.0132], ["N", 0.168, 0.1708, 0.0127], ["N", 0.3373, 0.5028, 0.0139], ["N", 0.4976, 0.8343, 0.0123], ["N", 0.5, 0.3313, 0.0107], ["N", 0.6655, 0.6713, 0.0139], ["N", 0.8389, 0.0015, 0.0136], ["N", 0.6656, 0.165, 0.0124], ["N", 0.8329, 0.5028, 0.0129], ["N", 0.9989, 0.8299, 0.0108], ["N", 0.0016, 0.3322, 0.0106], ["Ga", 0.1666, 0.6654, 0.0501], ["Ga", 0.3333, 0.0004, 0.0506], ["Ga", 0.1669, 0.1677, 0.0503], ["Ga", 0.3335, 0.5005, 0.0509], ["Ga", 0.4992, 0.8331, 0.0502], ["Ga", 0.4996, 0.3324, 0.0499], ["Ga", 0.6669, 0.6677, 0.051], ["Ga", 0.8346, 0.0005, 0.0507], ["Ga", 0.6664, 0.166, 0.0502], ["Ga", 0.8337, 0.501, 0.0504], ["Ga", 0.9995, 0.8325, 0.0496], ["Ga", 0.0006, 0.333, 0.0495], ["N", 0.0, 0.5, 0.0629], ["N", 0.1667, 0.8333, 0.0629], ["N", 0.0, 0.0, 0.0629], ["N", 0.1667, 0.3333, 0.0629], ["N", 0.3333, 0.6667, 0.0629], ["N", 0.3333, 0.1667, 0.0629], ["N", 0.5, 0.5, 0.0629], ["N", 0.6667, 0.8333, 0.0629], ["N", 0.5, 0.0, 0.0629], ["N", 0.6667, 0.3333, 0.0629], ["N", 0.8333, 0.6667, 0.0629], ["N", 0.8333, 0.1667, 0.0629], ["Ga", 0.0, 0.5, 0.101], ["Ga", 0.1667, 0.8333, 0.101], ["Ga", 0.0, 0.0, 0.101], ["Ga", 0.1667, 0.3333, 0.101], ["Ga", 0.3333, 0.6667, 0.101], ["Ga", 0.3333, 0.1667, 0.101], ["Ga", 0.5, 0.5, 0.101], ["Ga", 0.6667, 0.8333, 0.101], ["Ga", 0.5, 0.0, 0.101], ["Ga", 0.6667, 0.3333, 0.101], ["Ga", 0.8333, 0.6667, 0.101], ["Ga", 0.8333, 0.1667, 0.101], ["N", 0.1667, 0.6667, 0.1134], ["N", 0.3333, 1.0, 0.1134], ["N", 0.1667, 0.1667, 0.1134], ["N", 0.3333, 0.5, 0.1134], ["N", 0.5, 0.8333, 0.1134], ["N", 0.5, 0.3333, 0.1134], ["N", 0.6667, 0.6667, 0.1134], ["N", 0.8333, 1.0, 0.1134], ["N", 0.6667, 0.1667, 0.1134], ["N", 0.8333, 0.5, 0.1134], ["N", 0.0, 0.8333, 0.1134], ["N", 1.0, 0.3333, 0.1134], ["Ga", 0.1667, 0.6667, 0.1515], ["Ga", 0.3333, 1.0, 0.1515], ["Ga", 0.1667, 0.1667, 0.1515], ["Ga", 0.3333, 0.5, 0.1515], ["Ga", 0.5, 0.8333, 0.1515], ["Ga", 0.5, 0.3333, 0.1515], ["Ga", 0.6667, 0.6667, 0.1515], ["Ga", 0.8333, 1.0, 0.1515], ["Ga", 0.6667, 0.1667, 0.1515], ["Ga", 0.8333, 0.5, 0.1515], ["Ga", 0.0, 0.8333, 0.1515], ["Ga", 1.0, 0.3333, 0.1515], ["N", 0.0, 0.5, 0.1639], ["N", 0.1667, 0.8333, 0.1639], ["N", 0.0, 0.0, 0.1639], ["N", 0.1667, 0.3333, 0.1639], ["N", 0.3333, 0.6667, 0.1639], ["N", 0.3333, 0.1667, 0.1639], ["N", 0.5, 0.5, 0.1639], ["N", 0.6667, 0.8333, 0.1639], ["N", 0.5, 0.0, 0.1639], ["N", 0.6667, 0.3333, 0.1639], ["N", 0.8333, 0.6667, 0.1639], ["N", 0.8333, 0.1667, 0.1639], ["Ga", 0.0, 0.5, 0.202], ["Ga", 0.1667, 0.8333, 0.202], ["Ga", 0.0, 0.0, 0.202], ["Ga", 0.1667, 0.3333, 0.202], ["Ga", 0.3333, 0.6667, 0.202], ["Ga", 0.3333, 0.1667, 0.202], ["Ga", 0.5, 0.5, 0.202], ["Ga", 0.6667, 0.8333, 0.202], ["Ga", 0.5, 0.0, 0.202], ["Ga", 0.6667, 0.3333, 0.202], ["Ga", 0.8333, 0.6667, 0.202], ["Ga", 0.8333, 0.1667, 0.202], ["N", 0.1667, 0.6667, 0.2144], ["N", 0.3333, 1.0, 0.2144], ["N", 0.1667, 0.1667, 0.2144], ["N", 0.3333, 0.5, 0.2144], ["N", 0.5, 0.8333, 0.2144], ["N", 0.5, 0.3333, 0.2144], ["N", 0.6667, 0.6667, 0.2144], ["N", 0.8333, 1.0, 0.2144], ["N", 0.6667, 0.1667, 0.2144], ["N", 0.8333, 0.5, 0.2144], ["N", 0.0, 0.8333, 0.2144], ["N", 1.0, 0.3333, 0.2144], ["H", 0.3333, 1.0, 0.2342], ["H", 0.1667, 0.1667, 0.2342], ["H", 0.3333, 0.5, 0.2342], ["H", 0.5, 0.8333, 0.2342], ["H", 0.6667, 0.6667, 0.2342], ["H", 0.6667, 0.1667, 0.2342], ["H", 0.8333, 0.5, 0.2342], ["H", 0.0, 0.8333, 0.2342], ["H", 1.0, 0.3333, 0.2342], ["O", 0.2541, 0.0959, 0.6271], ["O", 0.68, 0.4664, 0.7604], ["O", 0.1898, 0.3411, 0.8235], ["O", 0.48, 0.412, 0.6373], ["Sr", 0.1649, 0.1618, 0.6672], ["O", 0.0217, 0.5329, 0.5804], ["B", 0.674, 0.2605, 0.7081], ["O", 0.9222, 0.3714, 0.8875], ["O", 0.2116, 0.8257, 0.9659], ["O", 0.7284, 0.1791, 0.91], ["O", 0.8603, 0.9822, 0.7374], ["Sr", 0.8003, 0.7474, 0.7643], ["O", 0.3, 0.7554, 0.655], ["O", 0.7233, 0.2455, 0.6833], ["O", 0.5903, 0.9561, 0.8459], ["O", 0.6939, 0.3797, 0.7173], ["O", 0.3249, 0.1526, 0.5828], ["O", 0.3444, 0.6284, 0.964], ["Sr", 0.8919, 0.563, 0.6869], ["B", 0.8301, 0.3213, 0.9065], ["O", 0.5152, 0.2687, 0.8876], ["B", 0.1827, 0.6646, 0.6461], ["O", 0.8605, 0.9456, 0.8362], ["O", 0.1476, 0.3211, 0.5793], ["O", 0.9208, 0.3614, 0.8114], ["O", 0.0365, 0.0202, 0.9648], ["O", 0.6524, 0.6459, 0.9261], ["O", 0.6213, 0.2741, 0.844], ["O", 0.4646, 0.9931, 0.9643], ["Sr", 0.869, 0.8573, 0.9132], ["B", 0.9084, 0.1203, 0.6299], ["O", 0.0983, 0.2967, 0.701], ["B", 0.0138, 0.3514, 0.7109], ["O", 0.0483, 0.8355, 0.7532], ["B", 0.5552, 0.1575, 0.5909], ["B", 0.0716, 0.7849, 0.7335], ["O", 0.9933, 0.139, 0.8075], ["B", 0.9306, 0.9877, 0.7176], ["O", 0.5466, 0.6815, 0.7692], ["O", 0.0806, 0.1355, 0.8496], ["B", 0.1831, 0.9024, 0.9203], ["B", 0.5408, 0.9997, 0.7914], ["O", 0.1426, 0.9986, 0.9278], ["O", 0.6852, 0.8111, 0.5801], ["B", 0.9747, 0.9945, 0.8537], ["O", 0.1202, 0.9195, 0.8161], ["B", 0.5638, 0.2719, 0.8655], ["O", 0.2076, 0.6317, 0.8725], ["B", 0.1381, 0.8864, 0.6764], ["O", 0.2727, 0.653, 0.5813], ["B", 0.6488, 0.6158, 0.9505], ["O", 0.8017, 0.126, 0.9649], ["B", 0.8196, 0.8221, 0.5811], ["O", 0.4163, 0.7304, 0.7346], ["Sr", 0.5445, 0.931, 0.6301], ["O", 0.5003, 0.5625, 0.5797], ["B", 0.7227, 0.4924, 0.7359], ["Sr", 0.8526, 0.3622, 0.6181], ["O", 0.3338, 0.5641, 0.8428], ["O", 0.2927, 0.1284, 0.9633], ["O", 0.7866, 0.9396, 0.7927], ["Sr", 0.5547, 0.339, 0.7987], ["O", 0.0969, 0.787, 0.9076], ["B", 0.4773, 0.9552, 0.8507], ["O", 0.053, 0.4587, 0.6906], ["B", 0.6037, 0.44, 0.6405], ["O", 0.0695, 0.5772, 0.6354], ["B", 0.2287, 0.5886, 0.8504], ["B", 0.8791, 0.0016, 0.8115], ["O", 0.7297, 0.4698, 0.6439], ["O", 0.504, 0.5347, 0.9647], ["O", 0.8913, 0.2085, 0.5792], ["B", 0.7408, 0.9954, 0.9544], ["Sr", 0.1038, 0.5753, 0.9159], ["O", 0.7372, 0.9826, 0.9275], ["B", 0.5643, 0.6864, 0.593], ["O", 0.6893, 0.8706, 0.9666], ["O", 0.9822, 0.912, 0.8711], ["O", 0.5733, 0.9858, 0.6756], ["O", 0.5246, 0.7095, 0.6154], ["B", 0.35, 0.1335, 0.6086], ["O", 0.9361, 0.9506, 0.5794], ["B", 0.094, 0.2052, 0.8271], ["Sr", 0.804, 0.1936, 0.852], ["B", 0.828, 0.4104, 0.9528], ["O", 0.8264, 0.7028, 0.5813], ["O", 0.4419, 0.4628, 0.8188], ["O", 0.7603, 0.634, 0.9656], ["Sr", 0.3669, 0.8578, 0.7036], ["O", 0.211, 0.4169, 0.6609], ["Sr", 0.5736, 0.743, 0.8175], ["B", 0.7707, 0.0759, 0.9071], ["O", 0.7428, 0.6438, 0.8103], ["B", 0.8221, 0.628, 0.826], ["O", 0.1524, 0.7853, 0.5815], ["O", 0.9577, 0.4815, 0.9638], ["B", 0.4792, 0.707, 0.7525], ["O", 0.0228, 0.2547, 0.6177], ["O", 0.897, 0.6042, 0.8409], ["O", 0.1353, 0.5751, 0.8283], ["B", 0.2271, 0.0191, 0.8058], ["O", 0.3688, 0.9583, 0.8561], ["O", 0.8333, 0.0637, 0.8865], ["B", 0.0247, 0.4693, 0.8195], ["O", 0.7001, 0.3399, 0.9646], ["O", 0.322, 0.9378, 0.9274], ["O", 0.4835, 0.1469, 0.6138], ["B", 0.3261, 0.4502, 0.8282], ["B", 0.1598, 0.054, 0.9531], ["O", 0.9296, 0.3184, 0.7303], ["O", 0.5893, 0.1187, 0.7147], ["O", 0.9538, 0.0345, 0.6377], ["B", 0.6303, 0.1021, 0.6885], ["B", 0.134, 0.4003, 0.6812], ["O", 0.7848, 0.1158, 0.6306], ["Sr", 0.1165, 0.8023, 0.8579], ["O", 0.5318, 0.0326, 0.5807], ["O", 0.6293, 0.128, 0.7874], ["O", 0.3331, 0.1228, 0.7962], ["Sr", 0.3081, 0.4692, 0.6175], ["O", 0.7976, 0.6187, 0.7243], ["O", 0.1069, 0.7406, 0.7135], ["O", 0.2506, 0.9894, 0.6842], ["O", 0.6517, 0.2882, 0.5818], ["O", 0.2543, 0.3813, 0.9655], ["B", 0.0188, 0.257, 0.591], ["B", 0.3336, 0.9162, 0.9539], ["Sr", 0.0418, 0.8871, 0.6179], ["Sr", 0.8525, 0.1642, 0.7672], ["O", 0.461, 0.8716, 0.7951], ["O", 0.8293, 0.4124, 0.9255], ["B", 0.1492, 0.6573, 0.5827], ["B", 0.3621, 0.5149, 0.9627], ["O", 0.0373, 0.796, 0.6627], ["Sr", 0.5183, 0.1945, 0.9312], ["O", 0.9993, 0.9892, 0.6981]]}, "definitions": "The barrier for holes is the channel's valence edge less the insulator's, and that for electrons is the insulator's conduction edge less the channel's. By our own rule, the glass's valence edge passes over one filled level for every 20 anions, which in oxides usually puts it 0.2 to 0.7 eV under the highest, and with nitrogen can put it further. Its conduction edge passes over up to as many empty levels that are spread over fewer than ten atoms.", "run_times": ["r²SCAN and HSE06 on the channel's crystal (4 atoms): 11 s on 16 vCPUs (Intel Xeon).", "melt, quench and vibrations of the glass with PET-MAD, 6 runs (122 atoms): 3,415 to 3,608 s each on 4 vCPUs (AMD EPYC).", "r²SCAN relaxation of the glass in the DFT code, 6 runs (122 atoms): 306 to 1,105 s each on 16 vCPUs (AMD EPYC, Intel Xeon).", "levels of the glass in the DFT code, once with HSE06 and twice with dielectric-dependent PBE0, 6 runs (122 atoms): 267 to 363 s each on 16 vCPUs (AMD EPYC).", "melt and quench of the insulator on the channel with PET-MAD, 10 runs (304 atoms): 1,252 to 2,907 s each on 16 vCPUs (AMD EPYC).", "r²SCAN relaxation of the stack in the DFT code, 10 runs (394 atoms): 636 to 1,874 s each on 16 vCPUs (Intel Xeon)."]}